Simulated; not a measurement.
{"material": "amorphous SiO₂/largely crystalline HfO₂ with an oxide layer of 50% Gd and 50% La", "family": "dipole layers between amorphous silica and largely crystalline hafnia", "design": {"dopant": "La", "codopant": "Gd", "share": 50}, "added_cations_1e14_per_cm2": {"Gd": 3.63, "La": 3.63}, "method": "Learned potentials made this structure. NEP89 quenched the two films, and PET-MAD relaxed them, and then, with every mass set to 25 u, melted the middle of the stack at 5000 K, held it at 3200 K for 4.5 ps, cooled it to 1400 K in 9 ps and then to 100 K, and relaxed it. r²SCAN in VASP at 420 eV (PAW, Γ point, dipole correction) then relaxed it for up to 12 steps, towards 0.12 eV/Å. Atoms tagged 0 stayed where the potentials put them, and those tagged 2 moved as one body. A threshold shift is the vacuum step of a blank, which is the same stack with a layer of HfO₂, less this stack's. The learned potential is poor for open 4f shells, so it melted Y in place of Gd, and only the DFT relaxation tells the two apart. There Gd is trivalent, with its 4f electrons held in the core, so their levels are left out of the gap. Our DFT code has no PAW file of Eu, Gd or Yb with 4f in the core, so VASP calculated these cells. The undoped ones are our DFT code's.", "check_against_measurements": "This method missed its check: for six elements, differences between mean shifts were 0.32 V off, where 0.25 was allowed and predicting no change gives 0.44. That supports a large change's direction, and not its size. The other quantities are unchecked. Measured with Gd alone, in other stacks: about −0.35 V from a cap of unknown dose, though +0.11 V without the gate's silicon overlayer (Caraveo-Frescas et al., Applied Physics Letters, 2012).", "limits": "There is no silicon channel, gate metal or fixed charge, and the layer was put at the interface by hand. The potentials have no explicit long-range electrostatics. PET-MAD's energies favour large dipoles more than r²SCAN's do, so it probably exaggerates differences between layers. The slab's free faces can set its gap. The melt's height is fixed by an assumed volume for each oxide, which the added thickness mostly repeats.", "note": "This is one small glass. Its step scatters from glass to glass by 0.6 to 1.2 V, depending on the layer, so only the mean of many is a prediction. A state's shares are of its weight inside VASP's PAW spheres, and another division would give other shares.", "zero_of_the_shifts": "The blank only adds HfO₂ to HfO₂, which should shift nothing, yet its vacuum step lies 0.26 ± 0.05 V from that of the stack with no layer, for an unknown cause. So the zero of these shifts is unsure by about that much, and those from the blank were mostly more negative than the measured ones.", "threshold_shift_of_all_cells_V": {"mean": -0.617, "standard_error": 0.077, "cells": 128, "mean_from_the_stack_with_no_layer": -0.352}, "r2SCAN": {"vacuum_step_hafnia_less_silica_eV": -1.373, "slab_gap_eV": 4.065, "highest_filled_state_shares": {"O": 0.97, "Si": 0.01, "Hf": 0.0, "Gd": 0.0, "La": 0.02}, "lowest_empty_state_shares": {"O": 0.15, "Si": 0.0, "Hf": 0.85, "Gd": 0.0, "La": 0.0}, "threshold_shift_V": -0.089, "largest_force_left_eV_per_angstrom": 0.255, "dopants": {"Gd": {"effective_coordination_number": 6.13, "oxygen_bond_angstrom": 2.299, "share_of_its_oxygens_on_Si": 0.3, "share_of_its_oxygens_on_Hf": 0.83}, "La": {"effective_coordination_number": 4.85, "oxygen_bond_angstrom": 2.398, "share_of_its_oxygens_on_Si": 0.75, "share_of_its_oxygens_on_Hf": 0.4}}, "Si_O_Si_bridges": 40, "oxygens_on_one_Si": 16, "O_O_bonds": 0}, "structure_from_the_learned_potentials": {"cell_angstrom": [10.5, 10.5, 30.0], "elements": "O Si O O O O O O O O O O O Si Si Si O O Si Si O O O O Si Si O Si Si O Si O Si O O O O Si O Si Si O O O Si O O O O O Si O O O O O O O Si O Si O Si O O Si Si Si Si O O O Hf O O Hf Hf O O O O O O O O O O O O Hf O O O Hf O Hf O O O O O O Hf O Hf O O Hf Hf Hf O O Hf O O O Hf Hf O O O O Hf O Hf Hf O Hf O Hf O Hf O O Hf Hf O O O Hf O O O Hf Gd La La Gd O O O O O O O La O Gd La O O O Gd O", "tags": "01100111000100001100110111110001100100111000001010010110000111100011001111121122222111212221111211212221112211212222112211212122112221122211121211111111111111111111", "positions_angstrom": [[9.02, 7.674, 6.356], [0.101, 8.52, 15.298], [3.418, 7.565, 10.861], [6.569, 7.898, 8.966], [5.704, 0.952, 8.008], [4.228, 6.11, 12.915], [9.705, 5.982, 12.622], [2.421, 1.545, 10.296], [7.184, 9.766, 6.418], [5.627, 4.313, 5.79], [6.888, 3.154, 7.675], [1.997, 3.02, 12.506], [9.786, 10.264, 6.316], [10.114, 6.482, 6.694], [3.222, 9.884, 6.636], [6.782, 3.162, 6.046], [0.802, 4.286, 14.382], [2.007, 2.034, 15.008], [4.653, 4.762, 7.056], [9.652, 3.538, 6.331], [5.698, 6.331, 10.737], [9.25, 8.591, 14.299], [3.261, 10.345, 8.188], [5.712, 2.599, 10.073], [4.704, 4.725, 13.534], [2.077, 7.835, 10.055], [1.769, 9.448, 10.028], [2.089, 3.371, 14.115], [9.175, 4.836, 8.953], [6.327, 1.685, 5.556], [5.993, 0.391, 6.484], [7.816, 9.73, 10.853], [4.708, 7.2, 11.769], [0.166, 2.249, 6.189], [3.303, 5.57, 6.631], [0.291, 7.122, 16.069], [5.41, 5.811, 8.022], [2.508, 6.942, 7.048], [9.949, 9.558, 16.464], [6.193, 2.736, 11.616], [7.904, 8.619, 9.715], [2.224, 7.022, 8.641], [3.272, 8.268, 6.556], [9.987, 6.098, 8.286], [8.67, 9.215, 6.847], [1.891, 0.118, 6.015], [8.83, 7.466, 10.515], [4.352, 3.371, 7.892], [6.024, 1.327, 12.461], [10.084, 5.055, 5.884], [0.534, 0.724, 6.718], [9.913, 4.856, 10.402], [1.067, 7.062, 6.337], [0.258, 1.258, 11.903], [5.164, 3.739, 12.373], [8.748, 9.251, 8.468], [8.274, 3.358, 5.475], [9.363, 3.619, 7.914], [5.638, 2.512, 8.481], [2.766, 0.442, 12.658], [6.742, 1.077, 13.874], [5.898, 5.001, 14.679], [9.929, 6.417, 11.126], [4.597, 10.316, 5.916], [0.81, 0.624, 8.348], [6.348, 6.304, 9.222], [1.877, 1.49, 11.879], [7.004, 3.938, 15.319], [2.168, 0.381, 9.238], [7.698, 5.417, 9.217], [6.075, 10.445, 14.833], [0.836, 7.19, 10.882], [7.469, 3.999, 19.013], [8.292, 0.62, 13.867], [5.364, 7.906, 18.875], [2.019, 0.776, 24.093], [1.886, 1.303, 20.682], [6.766, 3.945, 16.934], [3.768, 7.174, 24.524], [3.768, 9.982, 24.465], [7.267, 9.983, 24.473], [7.27, 1.925, 24.523], [3.769, 4.732, 24.47], [0.269, 2.899, 20.95], [7.306, 0.425, 20.335], [6.509, 2.435, 14.846], [9.008, 4.779, 22.517], [8.49, 4.243, 14.858], [9.017, 7.5, 22.709], [9.018, 0.778, 24.095], [5.517, 10.027, 22.511], [1.845, 0.123, 17.925], [0.841, 3.57, 17.169], [5.369, 1.174, 20.454], [0.095, 5.693, 20.242], [2.019, 6.026, 24.097], [9.052, 2.613, 19.005], [9.161, 4.919, 18.141], [9.007, 10.027, 22.511], [0.134, 0.4, 20.181], [7.266, 4.734, 24.478], [5.517, 4.778, 22.516], [5.52, 0.777, 24.096], [3.819, 0.515, 16.513], [5.642, 6.754, 20.486], [3.927, 8.302, 16.506], [3.768, 1.922, 24.523], [0.269, 3.363, 22.997], [0.293, 3.966, 19.099], [1.91, 6.844, 20.405], [2.016, 4.774, 22.514], [2.012, 2.489, 19.085], [3.77, 8.612, 22.994], [2.019, 2.248, 22.705], [5.519, 7.499, 22.711], [2.016, 10.023, 22.51], [2.225, 1.914, 16.974], [8.938, 1.547, 20.667], [0.266, 9.982, 24.462], [0.269, 7.174, 24.523], [3.776, 7.271, 21.028], [0.305, 8.153, 20.9], [0.269, 8.611, 22.993], [1.343, 9.076, 14.461], [7.268, 3.368, 23.0], [9.04, 6.958, 20.517], [7.27, 7.176, 24.525], [3.769, 3.363, 22.997], [2.333, 5.139, 19.311], [7.972, 9.643, 15.626], [0.27, 1.923, 24.522], [9.017, 6.029, 24.1], [5.521, 2.25, 22.711], [7.48, 5.67, 20.164], [3.595, 9.522, 18.039], [5.52, 6.028, 24.101], [9.019, 2.251, 22.709], [0.267, 4.733, 24.468], [3.529, 0.234, 20.357], [3.824, 3.805, 19.125], [5.234, 5.259, 19.061], [2.018, 7.497, 22.707], [7.19, 8.108, 20.913], [7.268, 8.617, 22.997], [0.282, 9.258, 18.603], [9.705, 3.639, 12.66], [3.651, 9.602, 14.204], [7.124, 9.269, 18.746], [7.061, 8.161, 16.582], [5.733, 2.59, 19.039], [7.429, 3.049, 20.927], [8.974, 8.071, 18.921], [3.844, 2.79, 20.907], [3.832, 3.096, 17.258], [5.279, 0.064, 18.659], [9.613, 9.769, 12.247], [7.582, 0.334, 17.172], [5.69, 1.56, 16.967], [5.379, 6.666, 16.834], [3.491, 4.137, 14.422], [2.171, 8.145, 18.909], [5.096, 8.461, 12.652], [10.154, 5.106, 16.072], [7.694, 3.219, 11.771]]}, "structure_after_r2SCAN": {"cell_angstrom": [10.5, 10.5, 30.0], "elements": "O Si O O O O O O O O O O O Si Si Si O O Si Si O O O O Si Si O Si Si O Si O Si O O O O Si O Si Si O O O Si O O O O O Si O O O O O O O Si O Si O Si O O Si Si Si Si O O O Hf O O Hf Hf O O O O O O O O O O O O Hf O O O Hf O Hf O O O O O O Hf O Hf O O Hf Hf Hf O O Hf O O O Hf Hf O O O O Hf O Hf Hf O Hf O Hf O Hf O O Hf Hf O O O Hf O O O Hf Gd La La Gd O O O O O O O La O Gd La O O O Gd O", "tags": "01100111000100001100110111110001100100111000001010010110000111100011001111121122222111212221111211212221112211212222112211212122112221122211121211111111111111111111", "positions_angstrom": [[9.02, 7.674, 6.356], [0.176, 8.374, 15.108], [3.381, 7.5, 10.934], [6.569, 7.898, 8.966], [5.704, 0.952, 8.008], [4.26, 5.941, 12.89], [9.744, 5.91, 12.611], [2.469, 1.55, 10.272], [7.184, 9.766, 6.418], [5.627, 4.313, 5.79], [6.888, 3.154, 7.675], [2.107, 2.989, 12.483], [9.786, 10.264, 6.316], [10.114, 6.482, 6.694], [3.222, 9.884, 6.636], [6.782, 3.162, 6.046], [0.988, 4.31, 14.367], [2.018, 1.921, 14.917], [4.653, 4.762, 7.056], [9.652, 3.538, 6.331], [5.675, 6.244, 10.708], [9.312, 8.334, 14.166], [3.261, 10.345, 8.188], [5.782, 2.591, 10.05], [4.816, 4.566, 13.476], [2.081, 7.815, 10.064], [1.792, 9.438, 10.037], [2.204, 3.297, 14.105], [9.175, 4.836, 8.953], [6.327, 1.685, 5.556], [5.993, 0.391, 6.484], [7.901, 9.711, 10.867], [4.712, 7.067, 11.762], [0.166, 2.249, 6.189], [3.303, 5.57, 6.631], [0.474, 7.105, 16.08], [5.41, 5.811, 8.022], [2.508, 6.942, 7.048], [10.062, 9.486, 16.21], [6.308, 2.622, 11.565], [7.914, 8.61, 9.717], [2.224, 7.022, 8.641], [3.272, 8.268, 6.556], [9.987, 6.098, 8.286], [8.67, 9.215, 6.847], [1.891, 0.118, 6.015], [8.812, 7.422, 10.517], [4.352, 3.371, 7.892], [6.122, 1.163, 12.301], [10.084, 5.055, 5.884], [0.534, 0.724, 6.718], [9.936, 4.838, 10.385], [1.067, 7.062, 6.337], [0.393, 1.184, 11.932], [5.244, 3.581, 12.318], [8.748, 9.251, 8.468], [8.274, 3.358, 5.475], [9.363, 3.619, 7.914], [5.638, 2.512, 8.481], [2.953, 0.424, 12.602], [6.846, 0.901, 13.7], [6.09, 4.829, 14.529], [9.926, 6.386, 11.124], [4.597, 10.316, 5.916], [0.81, 0.624, 8.348], [6.348, 6.304, 9.222], [2.004, 1.452, 11.872], [7.184, 3.746, 15.17], [2.168, 0.381, 9.238], [7.698, 5.417, 9.217], [6.124, 10.317, 14.684], [0.801, 7.219, 10.874], [7.555, 3.603, 18.836], [8.376, 0.389, 13.727], [5.422, 7.62, 18.624], [2.141, 0.173, 23.782], [1.93, 0.692, 20.194], [6.959, 3.751, 16.771], [3.89, 6.572, 24.213], [3.89, 9.378, 24.154], [7.389, 9.38, 24.162], [7.392, 1.322, 24.212], [3.89, 4.129, 24.159], [0.393, 2.298, 20.66], [7.414, 0.01, 20.085], [6.688, 2.267, 14.661], [9.13, 4.176, 22.206], [8.691, 4.07, 14.778], [9.139, 6.897, 22.398], [9.139, 0.175, 23.784], [5.639, 9.424, 22.2], [2.008, -0.141, 18.095], [0.866, 3.295, 17.05], [5.546, 0.887, 20.203], [0.325, 5.202, 20.26], [2.14, 5.423, 23.786], [9.165, 2.319, 18.772], [9.315, 4.788, 18.278], [9.129, 9.424, 22.2], [0.1, -0.134, 19.84], [7.388, 4.131, 24.167], [5.639, 4.175, 22.205], [5.641, 0.174, 23.785], [3.742, 0.178, 16.343], [5.752, 6.388, 20.196], [4.0, 8.038, 16.29], [3.89, 1.32, 24.212], [0.391, 2.76, 22.686], [0.448, 3.595, 19.014], [2.038, 6.447, 20.163], [2.138, 4.171, 22.203], [2.152, 2.205, 18.899], [3.892, 8.009, 22.683], [2.141, 1.645, 22.394], [5.64, 6.896, 22.4], [2.138, 9.42, 22.199], [2.264, 1.61, 16.851], [9.064, 1.094, 20.347], [0.388, 9.379, 24.151], [0.391, 6.572, 24.212], [3.898, 6.923, 20.744], [0.389, 7.662, 20.555], [0.391, 8.008, 22.682], [1.363, 8.9, 14.182], [7.39, 2.765, 22.689], [9.163, 6.356, 20.095], [7.392, 6.573, 24.214], [3.891, 2.76, 22.686], [2.437, 4.792, 19.035], [8.043, 9.456, 15.407], [0.392, 1.32, 24.211], [9.139, 5.426, 23.789], [5.643, 1.647, 22.4], [7.477, 5.182, 20.061], [3.741, 9.171, 17.908], [5.641, 5.424, 23.79], [9.14, 1.648, 22.398], [0.389, 4.13, 24.157], [3.739, -0.126, 20.189], [3.952, 3.478, 18.887], [5.296, 4.968, 18.76], [2.14, 6.894, 22.396], [7.351, 7.629, 20.59], [7.39, 8.014, 22.686], [0.384, 8.72, 18.23], [9.849, 3.579, 12.615], [3.696, 9.42, 14.083], [7.248, 8.903, 18.51], [7.134, 7.932, 16.297], [5.853, 2.288, 18.722], [7.447, 2.511, 20.638], [9.06, 7.567, 18.574], [4.084, 2.462, 20.607], [3.875, 2.756, 17.032], [5.393, -0.233, 18.385], [9.791, 9.643, 12.145], [7.69, 0.073, 16.977], [5.725, 1.244, 16.705], [5.446, 6.405, 16.57], [3.665, 3.951, 14.434], [2.341, 7.752, 18.665], [5.198, 8.288, 12.646], [10.282, 4.998, 16.074], [7.812, 3.091, 11.764]]}, "run_times": ["melt and quench of 2 cells with the learned potential PET-MAD, 64 runs (164 atoms): 2,233 to 5,214 s each on 4 vCPUs (AMD EPYC, Intel Xeon).", "r²SCAN relaxation in VASP, 128 runs (164 atoms): 1,324 to 6,794 s each on 16 vCPUs (AMD EPYC, Intel Xeon).", "HSE06 single point in VASP, 4 runs (164 atoms): 1,535 to 2,508 s each on 16 vCPUs (AMD EPYC)."]}